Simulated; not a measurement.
{"formula": "HgIn4As4Se", "space_group": "R3m", "property": "point defect", "of": {"defect": "In vacancy", "site": ["In", "3a", 0, 0, 0.5965]}, "method": {"name": "HSE06 supercell at one k-point, with the atoms held where r²SCAN+rVV10 left them after a search in PBEsol, and corrected for its size", "program": "VASP 6.6.1, with our DFT code for the band gap and the permittivities, and pydefect 0.10.1 for the correction", "known_error": "This sort of defect wasn't checked systematically, but donors' levels deeper than 0.1 eV were 0.3 eV from measured ones on average, and anion vacancies' 0.5 eV; those tests had no host whose gap r²SCAN closes."}, "notes": ["At a charge of −1 or above, the vacancy's holes can bond the anions around it in many ways. So further starting structures brought those anions together, or moved one towards the empty site. The most promising new structures, if any, were also relaxed in r²SCAN+rVV10, and count where it finds them clearly lower. A still lower one isn't ruled out.", "A shallow level's depth isn't the hybrid's own, since the model takes its mass and permittivity from the study in r²SCAN."], "caution": "Some of these results are doubtful; see the notes after them.", "values": {"host_band_gap_eV": 0.3, "stable_charges": [1, 0], "transition_levels": [{"charges": "+1/0", "above_valence_band_eV": 0.3, "below_conduction_band_eV": 0.0, "kind": "shallow donor"}]}, "structure": {"cell": {"a": 4.304, "c": 52.931}, "sites": [["Hg", "3a", 0, 0, 0], ["In", "3a", 0, 0, 0.1972], ["In", "3a", 0, 0, 0.3978], ["In", "3a", 0, 0, 0.5965], ["In", "3a", 0, 0, 0.7975], ["As", "3a", 0, 0, 0.0483], ["As", "3a", 0, 0, 0.2471], ["As", "3a", 0, 0, 0.4477], ["As", "3a", 0, 0, 0.8474], ["Se", "3a", 0, 0, 0.6458]], "relaxed_in": "r²SCAN+rVV10", "starting_structure": "a calculated one, made by putting other elements into a structure from the Materials Project or the Crystallography Open Database and relaxing it with the learned potential PET-OMat"}, "ground_state": {"method": "r²SCAN+rVV10", "program": "our DFT code", "energy_above_hull_meV_per_atom": 10, "magnetic_order": "none"}, "notes_on_the_results": {"notes": ["Charges from +1 to −3 were calculated, in a supercell of 70 atoms whose images lie 11.4 Å apart. There, at one mean-value k-point, away from Γ, VASP relaxed 25 defect structures with PBEsol, and then, with r²SCAN+rVV10, the best at each charge that the defect held. A relaxation stops, often at its first step in the second functional, once it is predicted to gain under 4 meV more in the first or 8 meV in the second, and that gain is counted. One that runs out of steps may have up to 50 meV left. The size correction (after Kumagai and Oba) uses a static permittivity of 14.5 to 15.3 by axis, from our DFT code's perturbation theory with r²SCAN. That functional gives this crystal next to no gap, so the permittivity is a rough one, from a coarse k-mesh that avoids the points of high symmetry. Of three sites it is on the one that is lowest at a charge of −3, by 0.41 and 0.51 eV in PBEsol. Its other charges were started only there, and on another site its levels may differ. Of the four sites that In has, only three were calculated.", "VASP then ran HSE06 on five of the defect's structures and on the perfect cell, with the atoms held. Those are the states that were stable in r²SCAN or might become so, and the hybrid hasn't tested any other charge. The valence-band top is the perfect cell's highest level, moved by r²SCAN's step from its k-point to the true top, and the gap of 0.3 eV is HSE06's by our DFT code. Spin–orbit coupling is left out, and may narrow that gap by up to a few tenths of an eV.", "As the Fermi level rises through the gap, the defect's charge goes from +1 to 0. (+1/0) is shallow: no deeper state of its electron was found, and a hydrogen-like model with a calculated band mass of 0.049 free-electron masses binds it by under 0.01 eV. No negative state was found to be stable in the gap (though the crossing (+1/−1) lies only 0.44 eV inside the conduction band).", "Counting from the valence-band top, the study from r²SCAN+rVV10's energies, in the same gap, has (+1/0) shallow, under 0.01 eV from the conduction-band bottom by a hydrogen-like model.", "At a charge of +1, one Se atom nearby moves 2.4 Å, into the empty site, and then has 2 As at 2.43 Å.", "With so narrow a gap in r²SCAN the bands are far from parabolic, so the band mass is rough, and so is a shallow level's depth. Only the nearest neighbours are listed, so longer bonds may be left out.", "In r²SCAN+rVV10 the crystal's bands meet or nearly do, so its step to the valence-band top is rough.", "The remaining notes are on the crystal's structure and ground state.", "The ground state's bands, in r²SCAN+rVV10, touch or overlap only slightly, and that functional can close a real gap."]}, "run_times": {"this_property": ["Our DFT code, r²SCAN single point, 2 runs (10 atoms): 14 s (49 k-points) and 35 s (361 k-points) on 4 vCPUs (AMD EPYC).", "Our DFT code, r²SCAN single point with band energies, 2 runs (10 atoms, 196 k-points): 16 s (bands at 88 k-points) and 42 s (bands at 280 k-points) on 16 vCPUs (AMD EPYC).", "Our DFT code, r²SCAN single point with band energies (10 atoms, 196 k-points, bands at 3 k-points): 23 s on 4 vCPUs (AMD EPYC).", "Our DFT code, HSE06 single point (10 atoms, 64 k-points): 71 s on 16 vCPUs (AMD EPYC).", "Our DFT code, HSE06 single point with band energies, 2 runs (10 atoms, 64 k-points, bands at 3 k-points): 86 s to 1.9 min each on 16 vCPUs (AMD EPYC).", "Our DFT code, r²SCAN single point with band energies (10 atoms, 100 k-points, bands at 4 k-points): 10 s on 4 vCPUs (AMD EPYC).", "Our DFT code, r²SCAN DFPT permittivity and Born charges with their ground state (10 atoms, 25 k-points): 10 min on 4 vCPUs (Intel Xeon Platinum 8488C).", "Our DFT code, r²SCAN DFPT Γ-point phonons with their ground state (10 atoms, 25 k-points): 34 min on 4 vCPUs (AMD EPYC).", "pydefect, finite-size charge corrections, 35 runs: 2 to 6 s each on 4 vCPUs, summing to 1.7 min.", "Its runs, timed or not, include those on the perfect crystal, and the semilocal search for the defect's structures."]}}